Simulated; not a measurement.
{"formula": "Cd(VO)2(PO4)2", "space_group": "Fdd2", "property": "band gap and magnetic moments under pressure", "method": {"name": "r²SCAN+U (U = 1 eV on V), from cells of slightly less and more volume with the shape and atoms relaxed, at 0 K", "program": "dft", "known_error": "In our tests of r²SCAN on nine mostly stiff crystals without moments, the gap's dE/d ln V was on average 1.0 eV from the measured one and its dE/dP 7 meV per GPa, though a soft crystal's error per GPa can be many times that, and those tests say nothing of a magnet's slopes."}, "notes": ["The remaining notes are on the crystal's structure and ground state.", "r²SCAN+U can choose the wrong magnetic order, or give one to a crystal that really has none.", "A U can give moments to a compound with one d electron that really has none, as it does the metal SrVO₃, and VO₂, whose ions really pair."], "caution": "Some of these results are doubtful; see the notes after them.", "values": {"gap_slope_with_pressure_meV_per_GPa": null, "gap_slope_with_log_volume_eV": null, "least_direct_gap_slope_with_log_volume_eV": null, "log_moment_slope_with_log_volume": 0.32, "hydrostatic_bulk_modulus_GPa": 129}, "structure": {"cell": {"a": 11.474, "b": 15.952, "c": 7.174}, "sites": [["Cd", "8a", 0, 0, 0], ["V", "16b", 0.1114, 0.1186, 0.6067], ["P", "16b", 0.0003, 0.2082, 0.9947], ["O", "16b", -0.0005, 0.0824, 0.492], ["O", "16b", 0.012, 0.1496, 0.8272], ["O", "16b", 0.0139, 0.3472, 0.6673], ["O", "16b", 0.1065, 0.2331, 0.4731], ["O", "16b", 0.1098, 0.2646, 0.015]], "relaxed_in": "r²SCAN+U (U = 1 eV on V)", "starting_structure": "a measured one from the Crystallography Open Database"}, "ground_state": {"method": "r²SCAN+U", "program": "dft", "energy_above_hull_meV_per_atom": 0, "band_gap_eV": 1.65, "magnetic_order": "ferromagnetic", "kind_of_order_is_decided_in_this_method": false}, "notes_on_the_results": {"notes": ["With 2% less and more volume (steps of 0.02 in ln V), and the shape and atoms relaxed, in the same magnetic order, the pressure changes by +2.69 and −2.46 GPa, which is a bulk modulus of 129 GPa. Each 1% of volume changes a by 0.45%, b by 0.37% and c by 0.18%.", "The r²SCAN+U gap changes by −29 meV when squeezed and by +20 meV when stretched. Those make no single slope. The squeezed side alone gives a dE/d ln V of 1.45 eV and the stretched side 1.00, and neither counts as a result.", "The least direct gap changes by −29 meV when squeezed and by +18 meV when stretched. Those make no single slope. The squeezed side alone gives a dE/d ln V of 1.43 eV and the stretched side 0.89, and neither counts as a result.", "The integral of the spin density's size, which is 0.18 μB per atom, changes by −0.64% when squeezed and by +0.65% when stretched, so d ln m/d ln V is 0.32. The net moment doesn't change.", "The remaining notes are on the crystal's structure and ground state.", "The magnetic order is undecided, since the lowest states are too close to rank with confidence.", "The gap depends on the order: in r²SCAN+U and on the same k-points, another state, with opposed spins and no net moment, has a gap that is 0.06 eV wider."]}, "run_times": {"this_property": ["r²SCAN+U relaxation in a fixed cell, 6 runs (30 atoms, 135 k-points, spin-polarised): from 49 s (2 steps) to 2.0 min (6 steps) on 16 vCPUs (AMD EPYC), summing to 9.0 min.", "r²SCAN+U single point with band energies, 3 runs (30 atoms, 135 k-points, spin-polarised): from 53 s (bands at 45 k-points) to 59 s (bands at 46 k-points) on 16 vCPUs (AMD EPYC), summing to 2.8 min.", "Together these used 3.2 vCPU-hours."]}}